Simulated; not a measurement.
{"material": "amorphous Si₆₁Al₃₉ oxide", "family": "silicate glasses and oxynitrides", "design": {"base": "Si", "second": "Al", "second_percent": 39, "third": null, "third_percent": 0, "fourth": null, "fourth_percent": 0, "nitrogen": 0}, "nominal_atomic_percent": {"Al": 13.9, "O": 64.35, "Si": 21.75}, "method": "One cell of this glass, which learned potentials quenched from the melt and DFT then relaxed. One cell's values scatter about the glass's. Springs kept the hot anions from pairing. So fast a quench leaves more disorder than a real glass has, and the composition may really crystallise or unmix. VASP then calculated the cells in r²SCAN+rVV10 at one k-point, without spin. A cell counts as relaxed if no force is over 0.15 eV/Å. A learned potential proposes how the ions follow a strain or a field, and directions in which it slides are pinned. That can leave one cell's modulus a fifth too high. The moduli are Voigt's averages, an upper bound. Neighbours are counted within 1.32 times the cation's usual distance to its three nearest anions, and their means are over the cations. The mean bond length averages each kind of bond's median. The formation energy is from the elements' crystals and molecules, whose runs had their own cutoff and k-meshes, with no correction. The electrons' responses are plain r²SCAN's. The spectrum is of independent electrons on a finer mesh, with the empty bands raised by HSE06's shift. Tauc's line is fitted where α is 30,000 to 200,000 per cm, and no gap is given where it ends well below the cells' lowest transitions. The index is at 633 nm, from ε∞ in a finite field, with that spectrum's dispersion.", "check_against_measurements": {"summary": "Against measurements on dense films and bulk glasses of oxides and oxynitrides, this method's mean error, and its root-mean-square error in a change, were: density 1% low and 5% (45 cases); Young's modulus 18% low and 21% (29 cases); index 1% high and 3% (34 cases); dielectric constant κ 3% low and 37% (76 cases); Tauc gap 13% low and 23% (31 cases, and 1 with no value). Over amorphous materials of all sorts, they were 1% high and 2% for 50 bond lengths, and 1% high and 13% for 53 coordination numbers. No formation energy or thermal conductivity was compared.", "properties": {"density": {"bar": "met", "least_change_taken_as_resolved": "12%"}, "Young's modulus": {"bar": "missed, with an error in a change of 21% (23% among films), against a bar of 11% and 64% for predicting no change", "least_change_taken_as_resolved": "26%"}, "refractive index": {"bar": "missed, with an error in a change of 4.1% among films, against a bar of 3.5% and 19% for predicting no change", "least_change_taken_as_resolved": "7%"}, "dielectric constant κ": {"bar": "missed, with an error in a change of 37% (45% among films), against a bar of 15% and 90% for predicting no change", "least_change_taken_as_resolved": "45%"}, "Tauc gap": {"bar": "missed, with an error in a change of 23%, against a bar of 9% and 39% for predicting no change", "least_change_taken_as_resolved": "26%"}, "mean bond length": {"bar": "missed, with an error in a change of 2.7% among films, against a bar of 2% and 22% for predicting no change", "least_change_taken_as_resolved": "4%"}, "mean coordination number": {"bar": "missed, with an error in a change of 13% (15% among films), against a bar of 10% and 69% for predicting no change", "least_change_taken_as_resolved": "17%"}}}, "atoms_in_the_cell": {"Al": 14, "O": 65, "Si": 22}, "density_g_per_cm3": 2.331, "youngs_modulus_gpa": 74.291, "mean_coordination": 4.111, "mean_bond_length_angstrom": 1.681, "formation_energy_ev_per_atom": -3.019, "static_dielectric_constant": 4.925, "refractive_index": 1.497, "tauc_gap_ev": 6.624, "bulk_modulus_gpa": 49.261, "shear_modulus_gpa": 29.749, "electronic_dielectric_constant": 2.214, "hse06_gap_between_levels_at_gamma_ev": 5.45, "failures": [], "structure_from_the_learned_potential": {"cubic_cell_side_angstrom": 11.345, "positions_angstrom": {"Al": [[6.559, 6.189, 7.061], [1.888, 3.998, 6.466], [11.189, 5.733, 8.166], [3.523, 7.12, 6.173], [3.581, 1.427, 10.484], [3.365, 4.465, 4.231], [8.142, 8.524, 9.787], [10.028, 1.235, 5.164], [9.11, 0.093, 2.648], [0.445, 2.68, 9.13], [4.554, 1.81, 5.724], [10.142, 6.969, 10.751], [7.471, 1.438, 6.992], [0.819, 5.406, 10.736]], "O": [[7.855, 7.207, 6.578], [7.682, 1.661, 10.453], [9.136, 8.752, 8.394], [5.298, 10.733, 10.115], [0.463, 4.355, 9.447], [4.645, 3.206, 4.505], [3.407, 2.571, 6.819], [11.061, 8.784, 2.05], [6.57, 8.213, 9.03], [8.979, 4.368, 2.082], [8.051, 10.428, 3.563], [6.138, 5.094, 5.767], [0.6, 8.029, 4.482], [8.567, 4.024, 10.133], [8.496, 6.679, 10.205], [2.155, 2.077, 9.554], [0.229, 4.171, 2.558], [7.667, 9.805, 10.84], [7.235, 3.644, 3.843], [6.269, 2.37, 6.024], [10.432, 6.464, 2.997], [6.894, 2.917, 1.335], [10.626, 2.805, 4.691], [3.447, 5.086, 2.68], [4.871, 7.07, 7.448], [0.176, 6.742, 9.696], [8.415, 2.401, 8.0], [4.758, 9.732, 7.739], [4.008, 6.975, 0.999], [2.198, 5.267, 0.337], [8.749, 1.777, 2.825], [10.724, 5.675, 0.532], [0.858, 5.236, 6.909], [1.811, 3.634, 4.666], [1.993, 0.194, 7.485], [10.323, 2.022, 9.728], [9.862, 8.605, 11.108], [6.516, 9.899, 5.659], [10.606, 0.152, 3.762], [0.452, 9.644, 6.561], [0.565, 10.302, 0.031], [2.796, 9.186, 0.591], [10.622, 7.392, 6.745], [1.18, 2.636, 7.482], [5.049, 2.186, 10.944], [1.125, 1.806, 2.99], [6.405, 0.327, 0.922], [8.365, 0.586, 5.667], [1.568, 0.057, 4.93], [6.857, 5.339, 8.529], [3.32, 5.418, 5.683], [1.624, 6.962, 2.298], [6.465, 0.347, 7.842], [9.65, 10.862, 1.164], [4.441, 0.084, 5.675], [4.072, 8.118, 9.897], [9.08, 9.345, 5.794], [10.9, 0.72, 6.538], [3.999, 0.923, 8.697], [2.818, 0.442, 0.291], [4.185, 8.617, 5.397], [9.498, 5.415, 8.153], [5.43, 9.124, 0.715], [1.611, 10.694, 2.39], [2.0, 7.636, 6.742]], "Si": [[7.992, 3.141, 2.492], [9.112, 8.14, 6.921], [10.593, 9.665, 0.744], [0.286, 7.59, 2.969], [5.201, 11.166, 8.592], [2.803, 6.063, 1.594], [7.988, 10.317, 5.139], [1.97, 10.547, 0.797], [0.909, 0.278, 3.477], [10.375, 5.144, 2.079], [0.624, 8.117, 6.111], [6.492, 1.818, 0.213], [6.293, 10.316, 0.037], [8.298, 5.324, 9.202], [0.855, 11.163, 6.398], [6.186, 3.718, 5.022], [8.784, 2.495, 9.577], [4.102, 8.357, 0.2], [5.069, 8.199, 8.638], [0.529, 3.111, 3.738], [4.933, 9.906, 5.931], [2.527, 1.654, 7.936]]}}, "structure_relaxed_by_dft": {"cubic_cell_side_angstrom": 11.318, "positions_angstrom": {"Al": [[6.536, 6.172, 7.054], [1.891, 3.993, 6.436], [11.144, 5.75, 8.103], [3.521, 7.083, 6.168], [3.566, 1.436, 10.455], [3.362, 4.432, 4.218], [8.133, 8.523, 9.776], [10.004, 1.226, 5.166], [9.088, 0.099, 2.638], [0.439, 2.674, 9.1], [4.559, 1.802, 5.719], [10.118, 6.959, 10.704], [7.467, 1.431, 6.987], [0.822, 5.403, 10.678]], "O": [[7.836, 7.186, 6.572], [7.658, 1.651, 10.442], [9.126, 8.742, 8.38], [5.281, 10.716, 10.097], [0.456, 4.35, 9.4], [4.646, 3.184, 4.493], [3.406, 2.571, 6.799], [11.047, 8.774, 2.041], [6.57, 8.216, 8.999], [8.96, 4.369, 2.061], [8.023, 10.402, 3.54], [6.115, 5.089, 5.755], [0.612, 8.0, 4.479], [8.538, 4.014, 10.133], [8.463, 6.674, 10.187], [2.147, 2.081, 9.531], [0.235, 4.171, 2.547], [7.647, 9.799, 10.826], [7.24, 3.637, 3.85], [6.267, 2.367, 6.027], [10.405, 6.461, 2.983], [6.861, 2.936, 1.338], [10.598, 2.79, 4.681], [3.439, 5.052, 2.668], [4.868, 7.051, 7.432], [0.176, 6.739, 9.646], [8.404, 2.405, 7.992], [4.748, 9.707, 7.72], [4.015, 6.949, 1.007], [2.193, 5.256, 0.317], [8.733, 1.779, 2.799], [10.711, 5.675, 0.516], [0.829, 5.216, 6.853], [1.814, 3.6, 4.645], [1.992, 0.183, 7.48], [10.305, 2.013, 9.734], [9.838, 8.591, 11.073], [6.497, 9.858, 5.645], [10.571, 0.139, 3.766], [0.456, 9.608, 6.548], [0.569, 10.286, 0.017], [2.779, 9.148, 0.582], [10.602, 7.36, 6.75], [1.174, 2.629, 7.453], [5.028, 2.209, 10.91], [1.093, 1.794, 2.951], [6.369, 0.345, 0.94], [8.34, 0.579, 5.652], [1.557, 0.074, 4.926], [6.819, 5.318, 8.524], [3.299, 5.382, 5.677], [1.629, 6.941, 2.291], [6.463, 0.334, 7.826], [9.639, 10.856, 1.155], [4.427, 0.082, 5.668], [4.078, 8.095, 9.881], [9.063, 9.318, 5.773], [10.858, 0.702, 6.546], [3.992, 0.928, 8.674], [2.832, 0.434, 0.291], [4.161, 8.577, 5.381], [9.461, 5.403, 8.148], [5.412, 9.114, 0.734], [1.614, 10.66, 2.388], [2.006, 7.602, 6.759]], "Si": [[7.974, 3.146, 2.483], [9.093, 8.123, 6.909], [10.57, 9.653, 0.732], [0.293, 7.577, 2.961], [5.19, 11.14, 8.572], [2.804, 6.037, 1.584], [7.964, 10.286, 5.119], [1.971, 10.518, 0.792], [0.899, 0.27, 3.467], [10.356, 5.144, 2.06], [0.635, 8.081, 6.109], [6.463, 1.833, 0.219], [6.271, 10.307, 0.052], [8.262, 5.311, 9.199], [0.849, 11.131, 6.396], [6.179, 3.709, 5.017], [8.765, 2.485, 9.574], [4.098, 8.332, 0.208], [5.067, 8.185, 8.618], [0.522, 3.101, 3.723], [4.911, 9.873, 5.91], [2.524, 1.653, 7.912]]}}, "run_times": ["melt and quench on the learned potential PET-MAD-S 1.6, 6 runs (101 atoms): 3,307 to 7,865 s each on 4 vCPUs (AMD EPYC, Intel Xeon).", "r²SCAN+rVV10 relaxation in VASP, 6 runs (101 atoms): 282 to 441 s each on 16 vCPUs (AMD EPYC).", "r²SCAN response to a field in VASP, 4 runs (101 atoms): 672 to 933 s each on 16 vCPUs (AMD EPYC, Intel Xeon).", "r²SCAN response to a field in VASP (again, by damped steps, as the Born charges had missed their sum rule), 3 runs (101 atoms): 926 to 2,044 s each on 16 vCPUs (AMD EPYC, Intel Xeon).", "r²SCAN+rVV10 force constants in VASP, 4 runs (101 atoms): 459 to 952 s each on 16 vCPUs (AMD EPYC).", "r²SCAN+rVV10 elastic constants in VASP, 6 runs (101 atoms): 678 to 1,161 s each on 16 vCPUs (AMD EPYC, Intel Xeon).", "HSE06 levels in VASP, 4 runs (101 atoms): 104 to 144 s each on 16 vCPUs (AMD EPYC, Intel Xeon).", "r²SCAN optical spectrum in VASP, 4 runs (101 atoms): 333 to 418 s each on 16 vCPUs (AMD EPYC, Intel Xeon)."]}